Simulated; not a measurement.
{"formula": "CeAgSn", "space_group": "P6_3mc", "property": "magnetic moments under pressure", "method": {"name": "r²SCAN, from cells of slightly less and more volume with the shape and atoms relaxed, at 0 K", "program": "dft", "known_error": "In our tests of r²SCAN on three strongly magnetic metals, the net moment's fall with pressure was within 12% of the measured one in two of them, but three times too small in YFe₂, and in 29 crystals whose d ln m/d ln V was 1 or more, another meta-GGA found no magnetic order in half, and typically differed by a factor of two in the rest."}, "notes": ["The values leave out spin–orbit coupling.", "The remaining notes are on the crystal's structure and ground state.", "r²SCAN leaves the 4f electron of trivalent Ce at the Fermi level, which can make an insulator a metal. A partly filled 4f shell has several states in r²SCAN, and a calculation can end in one that is up to 0.1 eV per atom above the lowest.", "r²SCAN can give a metal moments that are too large, or that the real one lacks, and can choose the wrong order."], "caution": "The crystal's structure or ground state is in some doubt; see the notes after the results.", "structure": {"cell": {"a": 4.806, "c": 7.764}, "sites": [["Ce", "2a", 0, 0, 0], ["Ag", "2b", "1/3", "2/3", 0.2007], ["Sn", "2b", "1/3", "2/3", 0.7803]], "relaxed_in": "r²SCAN", "starting_structure": "a calculated one from the Materials Project"}, "values": {"log_moment_slope_with_log_volume": -0.06, "hydrostatic_bulk_modulus_GPa": 64.3}, "ground_state": {"method": "r²SCAN", "program": "dft", "energy_above_hull_meV_per_atom": 0, "magnetic_order": "antiferromagnetic"}, "notes_on_the_results": {"notes": ["With 2% less and more volume (steps of 0.02 in ln V), and the shape and atoms relaxed, in the same magnetic order, the pressure changes by +1.34 and −1.23 GPa, which is a bulk modulus of 64.3 GPa. Each 1% of volume changes a by 0.22% and c by 0.56%.", "The integral of the spin density's size, which is 0.42 μB per atom, changes by +0.13% when squeezed and by −0.12% when stretched, so d ln m/d ln V is −0.06.", "The remaining notes are on the crystal's structure and ground state.", "Learned potentials relaxed some other structures of this formula and put them higher, and DFT didn't calculate them, so one may still be lower."]}, "run_times": {"this_property": ["r²SCAN relaxation in a fixed cell, 6 runs (12 atoms, 300 k-points, spin-polarised): from 1.8 min (1 step) to 5.0 min (4 steps) on 16 vCPUs (AMD EPYC), summing to 21 min."]}}